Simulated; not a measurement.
{"formula": "VTe2", "space_group": "P6_3/mmc", "property": "plasma frequency and Fermi velocity", "method": {"name": "r²SCAN+rVV10", "program": "The DFT code and BoltzTraP2 26.3.1", "known_error": "In our tests on 28 metals, its plasma frequencies missed the measured ones by 13% in the median and were mostly too high, most of all in the magnets Fe and FeSn, at 1.7 and 2.6 times the measured."}, "notes": ["BoltzTraP2 interpolated the bands from 628 irreducible k-points. The sums over the Fermi surface are at 300 K, without spin–orbit coupling, averaged over magnetic domains. The plasma frequency is Drude's, unscreened. All electrons are taken to have one mean free path λ, which isn't calculated. Correlations that make electrons heavier are left out.", "These are the figures of the magnetic order that is given, and can change much with that order.", "The remaining notes are on the crystal's structure and ground state.", "r²SCAN+rVV10 can give a metal moments that are too large, or that the real one lacks, and can choose the wrong order.", "r²SCAN's large moments on V made several metals' volumes over 5% too large in our tests."], "caution": "The crystal's structure or ground state is in some doubt; see the notes after the results.", "values": {"plasma_frequency_eV": 2.29, "rms_fermi_velocity_1e5_m_per_s": 3.43, "resistivity_times_mean_free_path_1e-16_ohm_m2": 38.8, "lowest_plasma_frequency_eV": 1.68, "highest_plasma_frequency_eV": 2.54, "resistivity_times_mean_free_path_along_best_axis_1e-16_ohm_m2": 30.4, "resistivity_times_mean_free_path_along_worst_axis_1e-16_ohm_m2": 87.0, "spin_polarisation_of_current_percent": -30}, "structure": {"cell": {"a": 3.698, "c": 26.074}, "sites": [["V", "2a", 0, 0, 0], ["V", "2b", 0, 0, 0.25], ["Te", "4f", "1/3", "2/3", 0.064], ["Te", "4f", "1/3", "2/3", 0.6854]], "relaxed_in": "r²SCAN+rVV10", "starting_structure": "a guess, made by putting other elements into a known structure and scaling its cell"}, "ground_state": {"method": "r²SCAN+rVV10", "program": "dft", "energy_above_hull_meV_per_atom": 121, "magnetic_order": "ferrimagnetic", "kind_of_order_is_decided_in_this_method": false}, "notes_on_the_results": {"notes": ["The plasma frequency is 2.54 eV in the ab plane and 1.68 along c, with a root mean square of 2.29.", "The resistivity times λ is 30.4 × 10⁻¹⁶ Ω m² in the ab plane and 87.0 along c, with a harmonic mean of 38.8.", "The mean plasma frequency is 1.35 eV for the majority spin and 1.85 eV for the minority spin, which add in squares. In these sums the two spins have 0.21 and 0.23 states per eV and atom, with root-mean-square velocities of 2.93 and 3.82 × 10⁵ m/s. With one relaxation time, the current's spin polarisation is 30%, in favour of the minority spin.", "The remaining notes are on the crystal's structure and ground state.", "The crystal lies 121 meV per atom above another structure of this formula, one built by analogy with a form of MnTe₂, in space group Pa-3.", "Another structure of this formula, one from the Materials Project in space group P-3m1, lies 17 meV per atom below the crystal.", "In its magnetic order, a distortion strains the crystal by up to 1.5% and shifts atoms by up to 0.04 Å, which is averaged out in the structure that is given.", "The search for the ground state has two passes, and its times and messages cover both. That descent is used where it ends clearly lower. The competing phases had no such descent, so a magnetic one may have a lower state too, which would raise the crystal against it.", "The filling of the orbitals can lower the symmetry, and so split sites and k-points that would be equivalent. The space group, polarity and names of k-points here are those of the structure with any slight distortion averaged out. To within 0.01 Å, the relaxed atoms themselves have the space group P2_1/m."]}, "run_times": {"this_property": ["r²SCAN+rVV10 single point with band energies, 5 runs (12 atoms, 364 k-points, spin-polarised): from 55 s (bands at 119 k-points) to 2.5 min (bands at 628 k-points) on 16 vCPUs (Intel Xeon), summing to 8.2 min.", "BoltzTraP2, band interpolation and Boltzmann transport, 3 runs (12 atoms, 24 bands): from 13 s (628 irreducible k-points) to 16 s (256 irreducible k-points) on 4 vCPUs (AMD EPYC), summing to 44 s.", "Together these used 2.2 vCPU-hours."]}}